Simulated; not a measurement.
{"formula": "Ni2ZrSi", "space_group": "Cmcm", "property": "optical response and colour of a metal", "method": {"name": "r²SCAN", "program": "dft", "known_error": "In our tests on 21 metals, its reflectance near 633 nm missed the measured one by 4 percentage points in the median, but by 19 to 28 in copper, TiN and AuAl₂, and in an earlier test by 38 in VN."}, "notes": ["The spectrum is that of independent particles, without local fields or spin–orbit coupling. The free electrons' damping isn't calculated, but taken as 0.1 eV. The transitions between bands are smeared by 0.1 eV, and their lifetimes, which would smooth peaks and dips, are left out.", "A reflectance is a flat surface's at normal incidence, and the colour is that of its mirror reflection in daylight. They and ε are means over polarisations. The film is free-standing and has that mean ε, and the sunlight is AM1.5G. The sphere is far smaller than the wavelength, and a value for a range is a mean over photon energy.", "The lowest plasmon is taken as the first energy at which ε₁ rises through zero with an ε₂ under 2, or under 5 if that zero is sharp. The strongest peak of energy loss can lie far higher. Over 8 eV ε₁ often grazes zero, so the plasmon can be many eV wide, and another zero could have counted. Its energy hasn't been tested against measurement."], "structure": {"cell": {"a": 3.683, "b": 9.332, "c": 6.352}, "sites": [["Ni", "8f", 0, 0.1415, 0.0529], ["Zr", "4c", 0, 0.4337, 0.25], ["Si", "4c", 0, 0.7184, 0.25]], "relaxed_in": "r²SCAN", "starting_structure": "a calculated one from the Alexandria database"}, "values": {"unscreened_plasma_energy_of_free_electrons_eV": 3.54, "least_unscreened_plasma_energy_over_polarisations_eV": 2.71, "polarisation_of_plasmon_and_onset": "along a", "lowest_plasmon_eV": 18.46, "interband_onset_eV": null, "reflectance_percent": {"450 nm": 51, "550 nm": 54, "633 nm": 56, "650 nm": 56}, "permittivity_at_633_nm": {"ε1": -0.34, "ε2": 24}, "interband_ε2": {"0.5 eV": 36, "0.75 eV": 30, "1 eV": 21, "1.25 eV": 31, "1.5 eV": 33, "2 eV": 23, "3 eV": 14, "5 eV": 8.8}, "plasmonic_quality_−ε1/ε2_at_633_nm": 0.01, "colour_CIELAB": {"L*": 79, "a*": 0, "b*": 2, "C*": 2}, "sunlight_absorbed_by_an_opaque_piece_percent": 44, "daylight_through_a_10_nm_film_percent": 22, "width_of_hyperbolic_range_eV": 0.0, "absorption_of_a_small_sphere_in_water_um2_per_um3": {"400 to 700 nm": 14, "700 to 1350 nm": 4.1}, "mean_interband_ε2_from_800_to_2500_nm": 30}, "ground_state": {"method": "r²SCAN", "program": "dft", "energy_above_hull_meV_per_atom": 67, "magnetic_order": "none"}, "notes_on_the_results": {"notes": ["The free electrons' plasma energy is 3.54 eV (3.9 along a, 2.7 along b and 3.8 along c). The plasmon is given for light polarised along a, where the crystal conducts best. That polarisation's ε₁ first rises through zero at 0.85 eV, but with an ε₂ of 23 that is too damped to count as a plasmon. The lowest zero that is sharp, or has little loss, is the plasmon at 18.46 eV.", "Up to 8 eV, the mean ε₂ of the transitions between bands has a local peak of 34 at 1.4 eV. For light polarised along a, the ε₂ of the transitions between bands is already over 1 at 0.3 eV, the lowest energy that is looked at, so no onset is given. A clear window, in which it stays under 1 just above the plasmon, is looked for only where the plasmon lies under 5 eV.", "At 633 nm, by axis, ε is 0.01 + 26i along a, −4.7 + 29i along b and 3.7 + 17i along c. Depending on the polarisation, it reflects 58% along a, 62% along b and 48% along c, a contrast of 15 points by the unrounded values.", "The absorption of a small sphere of it in water has no strong, clear peak between 0.5 and 5 eV, but rises to 52 μm² per μm³ by 5 eV. The sphere's plasmon needs ε₁ near −3.5 and a small ε₂.", "From 4.86 eV to 6.00 eV, ε₁ is negative for one polarisation and positive for another, and that is the widest of several such stretches. But to count as hyperbolic it has to be larger in size than ε₂ in both, and no such range is 0.05 eV wide. Within that stretch it comes nearest at 5.78 eV, where ε is −1.4 + 6.2i along a, 0.11 + 8.3i along b and 1.3 + 6.1i along c."]}, "run_times": {"this_property": ["r²SCAN single point with independent-particle optics (8 atoms, 540 k-points, 270-point k-mesh for the optics, 119 bands, k·p interpolation between the k-points): 3.1 min on 4 vCPUs (Intel Xeon)."]}}